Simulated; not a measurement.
{"formula": "MgSe", "space_group": "Pm-3n", "property": "Bader charges", "method": {"name": "r²SCAN+rVV10, with Bader's analysis of the density", "program": "our DFT code", "known_error": "In our tests on over 100 crystals, our DFT code's and VASP's mean charges of an element differed by 0.01 e in the median, and by about 0.3 e at most, in perchlorates, where our DFT code's match a calculation with all the electrons."}, "notes": ["A Bader charge is not an oxidation state: in a salt it's usually smaller, and in an alloy it also counts how the atoms share the space.", "Our own script averages the atoms' charges, and gives any maximum of the density on a bond between two like atoms of a non-metal or metalloid to those atoms.", "The remaining notes are on the crystal's structure and ground state.", "The gap in r²SCAN+rVV10 is typically 20 to 30% too narrow, by our tests."], "values": {"mean_charges_e": {"Mg": 1.66, "Se": -1.66}, "mean_basin_volumes_Å3": {"Mg": 7.1, "Se": 49.5}}, "structure": {"cell": {"a": 7.28}, "sites": [["Mg", "6c", 0.25, 0, 0.5], ["Se", "6d", 0.25, 0.5, 0]], "relaxed_in": "r²SCAN+rVV10", "starting_structure": "a calculated one from the Alexandria database"}, "ground_state": {"method": "r²SCAN+rVV10", "program": "our DFT code", "energy_above_hull_meV_per_atom": 147, "magnetic_order": "none"}, "notes_on_the_results": {"notes": ["The basins leave out 12% of the cell, where the density is under 0.001 electrons per bohr³.", "The remaining notes are on the crystal's structure and ground state.", "The crystal lies 147 meV per atom above another structure of this formula, a measured one (COD 9008673) in space group Fm-3m."]}, "run_times": {"this_property": ["Our DFT code, r²SCAN+rVV10 single point with Bader charges (12 atoms, 5×5×5 k-mesh): 11 s on 4 vCPUs (AMD EPYC)."]}}